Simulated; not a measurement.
{"formula": "CaHg2", "space_group": "P6/mmm", "property": "thermal expansion", "method": {"name": "the quasi-harmonic approximation to first order (Grüneisen's relation), by finite displacements in r²SCAN", "program": "The DFT code for the forces and stresses, with our own scripts for the phonons and their sums", "known_error": "In our test of r²SCAN on 24 metals, mostly elements, the mean coefficient near 300 K was typically 10% from the measured one, and nine in ten were within 27%, while along an axis r²SCAN and PBEsol differed by up to 7 × 10⁻⁶/K in seven metals, and by 17 in a layered one."}, "notes": ["The phonons are frozen waves at 12 special wavevectors, in supercells of up to 36 atoms, with the crystal pulled and pushed by up to 0.8%.", "The modes and the stiffness are kept as at 0 K, so above 300 K a real crystal's coefficient usually rises further than these do.", "The full quasi-harmonic approximation, which lets the crystal soften as it swells, is no surer than the first order. Here the full approximation takes each frequency as a straight line in the strain. In our test on seven cubic crystals, a fifth to a third of its rise over the first-order value came from that simplification.", "The listed modes are at the volume of 0 K, and their Grüneisen parameters are for pressure from all sides. A single mode's is less sure than a group's, above all at a low frequency.", "In a metal the axes are much less sure than their mean.", "Left out are defects, melting and other changes of phase, and any anharmonicity beyond the modes' shift with strain.", "A mean coefficient is over the directions, and at one temperature unless a range is named. The bulk moduli are Reuss's bound. Those at 0 and 300 K are the static lattice's at those temperatures' volumes, so they have only the softening that comes from swelling. The modes are grouped by frequency, and their Grüneisen parameters are weighted by heat capacity. Those, the thermal pressures and any compliances are at the volume of 0 K with zero-point motion, and the mean coefficient is the thermal pressure over three times the modulus there.", "Wavevectors q are in the reciprocal axes of the conventional cell.", "The values leave out spin–orbit coupling."], "structure": {"cell": {"a": 4.94, "c": 3.576}, "sites": [["Ca", "1a", 0, 0, 0], ["Hg", "2d", "1/3", "2/3", 0.5]], "relaxed_in": "r²SCAN", "starting_structure": "a calculated one from the Materials Project"}, "values": {"mean_linear_expansion_at_300_K_1e-6_per_K": 28, "expansion_by_axis_at_300_K_1e-6_per_K": {"a": 17.0, "b": 17.0, "c": 51}, "thermal_pressure_by_axis_at_300_K_MPa_per_K": {"a": 3.6, "b": 3.6, "c": 3.4}, "compliances_at_0_K_per_TPa": {"S11 + S12": 7.03, "S13": -2.44, "S33": 20.1}, "mean_linear_expansion_by_temperature_1e-6_per_K": {"100 K": 25, "200 K": 28, "300 K": 28, "400 K": null, "500 K": null, "700 K": null, "1000 K": null, "1300 K": null}, "mean_linear_expansion_from_300_to_1000_K_1e-6_per_K": null, "fully_quasi_harmonic_expansion_at_300_K_1e-6_per_K": 36, "electrons_part_of_expansion_1e-6_per_K": 0.1, "mean_gruneisen_parameter_at_300_K": 2.15, "mean_frequency_by_third_of_the_modes_cm-1": {"lowest": 33, "middle": 89, "highest": 139}, "gruneisen_parameter_by_third_of_the_modes": {"lowest": 2.6, "middle": 1.7, "highest": 2.2}, "part_of_mean_expansion_by_third_of_the_modes_1e-6_per_K": {"lowest": 11.6, "middle": 7.5, "highest": 9.2}, "thermal_pressure_at_300_K_MPa_per_K": 3.5, "zero_point_swelling_percent_of_volume": 0.51, "volume_at_300_K_Å3_per_atom": 25.87, "density_at_300_K_g_per_cm3": 9.44, "static_bulk_modulus_GPa": 42, "bulk_modulus_at_0_K_GPa": 41, "bulk_modulus_at_300_K_GPa": 37, "heat_capacity_at_constant_pressure_at_300_K_J_per_K_mol_atoms": 26.2, "specific_heat_at_300_K_J_per_g_K": 0.178, "electrons_part_of_heat_capacity_J_per_K_mol_atoms": 0.3, "calculated_wavevectors": [{"at": "q = (0, 0, 1/12)", "percent_of_zone": 2.1, "modes_as_cm-1_and_gruneisen_parameter": [[9, 1.7], [9, 1.7], [17, 2.4], [43, 2.0], [115, 1.4], [115, 1.4], [125, 2.1], [125, 2.6], [125, 2.6]]}, {"at": "q = (1/4, 0, 1/12)", "percent_of_zone": 12.5, "modes_as_cm-1_and_gruneisen_parameter": [[25, 1.9], [27, 2.2], [40, 2.2], [55, 1.9], [99, 1.8], [99, 1.9], [121, 2.1], [133, 2.3], [137, 2.1]]}, {"at": "q = (1/2, 0, 1/12)", "percent_of_zone": 6.2, "modes_as_cm-1_and_gruneisen_parameter": [[33, 3.3], [34, 2.3], [37, 2.3], [71, 1.5], [91, 1.9], [100, 1.5], [121, 2.0], [128, 2.5], [147, 2.0]]}, {"at": "q = (1/4, 1/4, 1/12)", "percent_of_zone": 12.5, "modes_as_cm-1_and_gruneisen_parameter": [[33, 2.4], [35, 2.6], [37, 2.6], [71, 1.6], [81, 1.7], [106, 1.9], [123, 2.0], [135, 2.1], [140, 2.2]]}, {"at": "q = (0, 0, 1/4)", "percent_of_zone": 2.1, "modes_as_cm-1_and_gruneisen_parameter": [[26, 2.1], [26, 2.1], [38, 2.7], [40, 2.6], [116, 1.4], [116, 1.4], [124, 2.4], [124, 2.4], [156, 2.0]]}, {"at": "q = (1/4, 0, 1/4)", "percent_of_zone": 12.5, "modes_as_cm-1_and_gruneisen_parameter": [[32, 2.2], [33, 2.2], [38, 2.0], [56, 1.8], [102, 1.7], [105, 1.9], [127, 2.2], [132, 2.1], [159, 2.0]]}, {"at": "q = (1/2, 0, 1/4)", "percent_of_zone": 6.2, "modes_as_cm-1_and_gruneisen_parameter": [[31, 1.9], [34, 3.1], [38, 2.8], [72, 1.6], [97, 1.5], [99, 2.0], [124, 2.6], [138, 2.1], [162, 1.9]]}, {"at": "q = (1/4, 1/4, 1/4)", "percent_of_zone": 12.5, "modes_as_cm-1_and_gruneisen_parameter": [[32, 2.1], [35, 2.1], [38, 2.4], [73, 1.6], [86, 1.6], [108, 1.9], [129, 2.1], [132, 2.3], [161, 1.9]]}, {"at": "q = (0, 0, 5/12)", "percent_of_zone": 2.1, "modes_as_cm-1_and_gruneisen_parameter": [[34, 3.6], [36, 2.5], [36, 2.5], [44, 3.0], [115, 1.4], [115, 1.4], [122, 2.2], [122, 2.2], [184, 2.04]]}, {"at": "q = (1/4, 0, 5/12)", "percent_of_zone": 12.5, "modes_as_cm-1_and_gruneisen_parameter": [[29, 3.5], [35, 3.6], [38, 2.3], [56, 1.7], [108, 1.5], [113, 1.7], [121, 2.4], [123, 2.1], [192, 1.96]]}, {"at": "q = (1/2, 0, 5/12)", "percent_of_zone": 6.2, "modes_as_cm-1_and_gruneisen_parameter": [[16, 5.2], [36, 2.9], [37, 3.5], [73, 1.6], [97, 1.4], [110, 2.0], [121, 2.7], [125, 2.0], [194, 1.97]]}, {"at": "q = (1/4, 1/4, 5/12)", "percent_of_zone": 12.5, "modes_as_cm-1_and_gruneisen_parameter": [[26, 3.6], [34, 3.4], [39, 2.3], [75, 1.5], [96, 1.6], [114, 1.7], [122, 2.4], [122, 2.4], [194, 1.94]]}]}, "ground_state": {"method": "r²SCAN", "program": "dft", "energy_above_hull_meV_per_atom": 0, "magnetic_order": "none"}, "notes_on_the_results": {"notes": ["As a check, a set that samples the zone more coarsely (6 special wavevectors, in supercells of up to 12 atoms) gives a mean coefficient of 27.5 × 10⁻⁶/K and a mean Grüneisen parameter of 2.09, both at 300 K. Along an axis the two sets' coefficients differ by up to 3.3 × 10⁻⁶/K. Both sets were chosen by the learned potentials PET-MAD and PET-OMat, which give 35.7 and 51.6 × 10⁻⁶/K for the mean coefficient at 300 K, on structures that the potentials relaxed and DFT didn't.", "By 400 K its length along an axis has changed by over 1.7%, beyond which this first-order theory isn't trusted. At face value, and if the crystal stays solid, its mean coefficients in 10⁻⁶/K are 28.6 at 400 K, 28.8 at 500 K, 29.0 at 700 K, 29.2 at 1000 K, 29.3 at 1300 K and an average of 28.9 from 300 to 1000 K, none of which is counted as a result.", "In the coarser set of wavevectors, the Grüneisen parameters of the groups of modes differ by up to 0.16, and their mean frequencies by up to 3%.", "No mode at these wavevectors has a negative Grüneisen parameter.", "In DFT the crystal has no imaginary mode at the wavevectors that were calculated for these numbers, near the volume that zero-point motion gives it. The electrons are smeared by 0.25 eV, which can hide an instability that comes from states near the Fermi level. The crystal is stable throughout the zone in the learned potentials PET-MAD and PET-OMat, on structures that the potentials relaxed and DFT didn't. But in the learned potential PET-OMAD, which relaxes the structure in place of DFT, the crystal has an imaginary mode of 8i cm⁻¹ at rest or under a slight strain. None of the distortions that DFT tried, which a separate search in learned potentials chose and which were frozen in with nothing relaxed, lowers its energy by as much as 0.3 meV per atom. If it has a very soft mode after all, so few wavevectors miss what that adds.", "A separate calculation of its harmonic spectrum, by frozen waves, found no imaginary mode at its own wavevectors."]}, "run_times": {"this_property": ["The learned potential PET-OMAD, relaxation, and quasi-harmonic phonons in supercells (3-atom unit cell): 63 s on 4 vCPUs (AMD EPYC).", "The learned potential PET-MAD, relaxation, and quasi-harmonic phonons in supercells (3-atom unit cell): 79 s on 4 vCPUs (AMD EPYC).", "The learned potential PET-OMat, relaxation, and quasi-harmonic phonons in supercells (3-atom unit cell): 68 s on 4 vCPUs (AMD EPYC).", "The learned potential PET-MAD, search for soft phonons and shears in small supercells, with nothing relaxed (3-atom unit cell, 17 irreducible q-points): 34 s on 4 vCPUs (AMD EPYC).", "The learned potential PET-OMat, search for soft phonons and shears in small supercells, with nothing relaxed (3-atom unit cell, 17 irreducible q-points): 29 s on 4 vCPUs (AMD EPYC).", "r²SCAN single point, 13 runs: from 9 s to 23 s (both of those: 3 atoms, 2,304 k-points) on 4 vCPUs (Intel Xeon), summing to 2.7 min.", "r²SCAN single point, 149 runs: from 9 s (12 atoms, 112 k-points) to 4.7 min (36 atoms, 40 k-points) on 16 vCPUs, summing to 3.0 h.", "Together these used 49 vCPU-hours."]}}